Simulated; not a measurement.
{"formula": "Rb2Sc2InTe6", "space_group": "C2/m", "property": "core-level shift in X-ray photoemission", "of": {"line": "Te 3d", "reference": "NiTe₂, in space group 164"}, "method": {"name": "r²SCAN without spin–orbit coupling, with a core electron lifted to the Fermi level on one atom in a supercell of 33 atoms, and the valence electrons relaxed (ΔSCF). Our own script subtracts the reference crystal's result", "program": "VASP 6.6.1", "known_error": "In our tests on 43 lines of metals it missed the measured shifts by 0.3 eV on average, and Pd's and Pt's in intermetallics were about 0.6 too high."}, "notes": ["The sites of Te are numbered as the structure lists them, and a value without a site is the mean over its atoms.", "A positive shift is a higher binding energy than the reference's. The initial-state part is from the level's depth in the ground state, and the screening part is positive where the hole is screened less well than in the reference. Satellites, vibrations and surfaces are left out.", "The level's depth is from the crystal's own cell, and the screening part from two runs of the supercell with the same settings, with the hole and without. There the hole's atom is a species of its own, and the others may have softer PAW files.", "The reference was calculated at its measured structure."], "values": {"binding_energy_from_the_fermi_level_eV": 571.2, "binding_energy_shift_eV": -1.42, "initial_state_part_eV": -1.87, "screening_part_eV": 0.45, "binding_energy_from_the_fermi_level_by_site_eV": {"Te1": 571.2, "Te2": 571.2}, "binding_energy_shift_by_site_eV": {"Te1": -1.42, "Te2": -1.42}, "initial_state_part_by_site_eV": {"Te1": -1.85, "Te2": -1.89}, "screening_part_by_site_eV": {"Te1": 0.43, "Te2": 0.47}, "counted_from": "the Fermi level", "reference_counted_from": "the Fermi level"}, "structure": {"cell": {"a": 7.183, "b": 12.542, "c": 9.126, "beta": 105.13}, "sites": [["Rb", "4g", 0, 0.1638, 0], ["Sc", "4h", 0, 0.3315, 0.5], ["In", "2c", 0, 0, 0.5], ["Te", "4i", 0.2793, 0, 0.3078], ["Te", "8j", 0.2364, 0.1684, 0.6939]], "relaxed_in": "r²SCAN+rVV10", "starting_structure": "a calculated one from the Alexandria database"}, "ground_state": {"method": "r²SCAN+rVV10", "program": "our DFT code", "energy_above_hull_meV_per_atom": 103, "magnetic_order": "none"}, "notes_on_the_results": {"notes": ["The remaining notes are on the crystal's structure and ground state.", "The ground state's Fermi level lies about 0.4 eV below a gap of about 0.6 eV, with 1 hole between them for every 11 atoms."]}, "run_times": {"this_property": ["VASP, r²SCAN ground state with its core levels, 2 runs: 87 s (3 atoms, 3,757 k-points) and 4.9 min (11 atoms, 245 k-points) on 16 vCPUs (AMD EPYC).", "VASP, r²SCAN ΔSCF core-level binding energy from a ground state and a core-hole run, 3 runs: from 4.5 min (33 atoms, 24 k-points) to 10 min (54 atoms, 25 k-points) on 16 vCPUs, summing to 22 min.", "Together these used 7.4 vCPU-hours.", "Its runs, timed or not, include those on its reference."]}}